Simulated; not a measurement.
{"formula": "ErZnAsO", "space_group": "P4/nmm", "property": "electric field gradients and quadrupole couplings", "method": {"name": "r²SCAN", "program": "our DFT code", "known_error": "In our tests on 74 crystals, 83 quadrupole couplings of various elements lay typically 10% from the measured ones, and within 25% four times in five, though small ones can be far off."}, "notes": ["The gradients are for atoms at rest. Vzz is the tensor's principal value of largest size. A coupling is the size of eQVzz/h, for the isotope's tabulated quadrupole moment Q (Stone, IAEA, INDC(NDS)-0833, 2021).", "Any hyperfine field from the 4f moments of Er is left out.", "The remaining notes are on the crystal's structure and ground state.", "Er is calculated as trivalent, with its 4f electrons held in the core, so their moment and levels are left out. Its PAW file is pslibrary's, regenerated with an added f projector that was set by agreement with VASP.", "The gap in r²SCAN is typically 20 to 30% too narrow, by our tests."], "values": {"sites": {"Er": {"Vzz_1e21_V_per_m2": null}, "Zn": {"Vzz_1e21_V_per_m2": -0.84, "asymmetry": 0.0, "isotope": "67Zn", "quadrupole_coupling_size_MHz": 2.48, "highest_NQR_line_MHz": 0.743}, "As": {"Vzz_1e21_V_per_m2": 2.81, "asymmetry": 0.0, "Vzz_axis": "along c", "isotope": "75As", "quadrupole_coupling_size_MHz": 21.1, "highest_NQR_line_MHz": 10.6}, "O": {"Vzz_1e21_V_per_m2": 0.4, "asymmetry": 0.0, "isotope": "17O", "quadrupole_coupling_size_MHz": 0.249, "highest_NQR_line_MHz": 0.075}}}, "structure": {"origin_choice": 2, "cell": {"a": 3.901, "c": 8.821}, "sites": [["Er", "2c", 0.25, 0.25, 0.3799], ["Zn", "2a", 0.75, 0.25, 0], ["As", "2c", 0.25, 0.25, 0.817], ["O", "2b", 0.75, 0.25, 0.5]], "relaxed_in": "r²SCAN", "starting_structure": "a calculated one from the Materials Project"}, "ground_state": {"method": "r²SCAN", "program": "our DFT code", "energy_above_hull_meV_per_atom": 0, "magnetic_order_without_4f_moments": "none"}, "notes_on_the_results": {"notes": ["In 10²¹ V/m², Vzz comes out as +19.6 (asymmetry 0.00) at Er. That isn't given as a value, since the 4f electrons are frozen as a round shell, which leaves out their own gradient.", "By Löwdin's projections, As's p orbital along the axis of Vzz holds 1.48 electrons, and the two across it 1.51 each on average. These counts move charge from anions to cations, so they compare only between sites with like neighbours, and to about 0.03 electron. In our tests an imbalance of under 0.2 electron followed the gradient poorly."]}, "run_times": {"this_property": ["Our DFT code, r²SCAN single point with electric field gradients (8 atoms, 294 k-points): 11 s on 4 vCPUs (AMD EPYC).", "Our DFT code, r²SCAN single point (8 atoms, 294 k-points): 8 s on 4 vCPUs (AMD EPYC).", "Together these used 76 vCPU-seconds."]}}